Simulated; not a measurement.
{"formula": "V4SnGeN2", "space_group": "P-6m2", "property": "Mössbauer parameters", "of": {"nucleus": "119Sn"}, "method": {"name": "r²SCAN", "program": "dft", "known_error": "In our tests its isomer shifts missed 27 measured ones by 0.12 mm/s on average, and its splittings were typically a quarter off, and too large for tin(II)."}, "notes": ["The parameters are for atoms at rest. Velocities are for the γ ray of 23.87 keV. The splitting has the sign of eQVzz, for the excited level's tabulated quadrupole moment Q of −132 mb (Stone, IAEA, INDC(NDS)-0833, 2021).", "The hyperfine field rests on the calculated magnetic order, leaves out its orbital and dipolar parts, and isn't given as a value. At Sb in Pd₂MnSb it was 15% too large (Phys. Rev. C 13, OSTI 7362589).", "The isomer shift is against CaSnO₃ or SnO₂, from the density at the nucleus by a straight line that is fitted to the measured shifts of 27 sites. How well it ranks similar crystals hasn't been tested.", "Spin–orbit coupling is left out, which can move the gradients at and beside Sn. In our tests it moved some heavy elements' by next to nothing, and Bi's in Bi₂Se₃ by over half.", "The gradients are those of the magnetic state, whose order, uneven filling of the orbitals or slight distortion can give a site a gradient or an asymmetry that the structure's symmetry forbids.", "The remaining notes are on the crystal's structure and ground state.", "r²SCAN can give a metal moments that are too large, or that the real one lacks, and can choose the wrong order."], "structure": {"cell": {"a": 3.071, "c": 12.547}, "sites": [["V", "2g", 0, 0, 0.3404], ["V", "2h", "1/3", "2/3", 0.1803], ["Sn", "1a", 0, 0, 0], ["Ge", "1d", "1/3", "2/3", 0.5], ["N", "2i", "2/3", "1/3", 0.2595]], "relaxed_in": "r²SCAN", "starting_structure": "a calculated one from the Open Quantum Materials Database"}, "values": {"sites": {"Sn": {"isomer_shift_mm_per_s": 1.95, "quadrupole_splitting_mm_per_s": 2.35, "Vzz_1e21_V_per_m2": -28.4, "asymmetry": 0, "Vzz_axis": "along c", "contact_hyperfine_field_T": null}}}, "ground_state": {"method": "r²SCAN", "program": "dft", "energy_above_hull_meV_per_atom": 105, "magnetic_order": "ferrimagnetic"}, "notes_on_the_results": {"notes": ["At Sn the calculation gives a contact hyperfine field of −36.2 T, counted as positive along the crystal's net spin moment.", "By Löwdin's projections, Sn's valence shell holds 1.43 s and 2.93 p electrons, of which the p orbital along the axis of Vzz holds 1.26 electrons, and the two across it 0.83 each on average. These counts move charge from anions to cations, so they compare only between sites with like neighbours, and to about 0.03 electron. In our tests such counts followed large changes of a gradient, but not always those of about 10%. In a few test crystals an s electron was worth about +3.6 mm/s of shift, and a p electron −0.4."]}, "run_times": {"this_property": ["r²SCAN single point with electric field gradients, 2 runs (8 atoms, spin-polarised): 89 s (2,205 k-points) and 2.2 min (5,103 k-points) on 16 vCPUs (Intel Xeon).", "r²SCAN single point (8 atoms, 1,024 k-points, spin-polarised): 2.7 min on 4 vCPUs (Intel Xeon).", "Together these used 70 vCPU-minutes."]}}